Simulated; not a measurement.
{"material": "amorphous SiO₂/largely crystalline HfO₂ with an oxide layer of 75% In and 25% Lu", "family": "dipole layers between amorphous silica and largely crystalline hafnia", "design": {"dopant": "In", "codopant": "Lu", "share": 25}, "added_cations_1e14_per_cm2": {"In": 5.44, "Lu": 1.81}, "method": "Learned potentials made this structure. NEP89 quenched the two films, and PET-MAD relaxed them, and then, with every mass set to 25 u, melted the middle of the stack at 5000 K, held it at 3200 K for 4.5 ps, cooled it to 1400 K in 9 ps and then to 100 K, and relaxed it. r²SCAN at 500 eV (PAW, Γ point, dipole correction) then relaxed it for up to 12 steps, towards 0.12 eV/Å. Atoms tagged 0 stayed where the potentials put them, and those tagged 2 moved as one body. The undoped stacks' and crystalline oxides' values were calculated beforehand in the DFT code, with the same PAW files. A threshold shift is the vacuum step of a blank, which is the same stack with a layer of HfO₂, less this stack's.", "check_against_measurements": "This method missed its check: for six elements, differences between mean shifts were 0.32 V off, where 0.25 was allowed and predicting no change gives 0.44. That supports a large change's direction, and not its size. The other quantities are unchecked. No measured shift was compared for In. No measured shift was compared for Lu.", "limits": "There is no silicon channel, gate metal or fixed charge, and the layer was put at the interface by hand. The potentials have no explicit long-range electrostatics. PET-MAD's energies favour large dipoles more than r²SCAN's do, so it probably exaggerates differences between layers. The slab's free faces can set its gap. The melt's height is fixed by an assumed volume for each oxide, which the added thickness mostly repeats.", "note": "This is one small glass. Its step scatters from glass to glass by 0.6 to 1.2 V, depending on the layer, so only the mean of many is a prediction. A state's shares are as the DFT code divides it among the atoms, and another division would give other shares.", "zero_of_the_shifts": "The blank only adds HfO₂ to HfO₂, which should shift nothing, yet its vacuum step lies 0.26 ± 0.05 V from that of the stack with no layer, for an unknown cause. So the zero of these shifts is unsure by about that much, and those from the blank were mostly more negative than the measured ones. This layer's mean shift is negative from the blank and positive from the stack with no layer, so the calculation doesn't show which way it moves a threshold.", "threshold_shift_of_all_cells_V": {"mean": -0.205, "standard_error": 0.072, "cells": 127, "mean_from_the_stack_with_no_layer": 0.057}, "r2SCAN": {"vacuum_step_hafnia_less_silica_eV": -0.13, "slab_gap_eV": 2.869, "highest_filled_state_shares": {"Si": 0.0, "O": 0.95, "Hf": 0.04, "In": 0.01, "Lu": 0.0}, "lowest_empty_state_shares": {"Si": 0.11, "O": 0.57, "Hf": 0.03, "In": 0.29, "Lu": 0.0}, "threshold_shift_V": -1.263, "largest_force_left_eV_per_angstrom": 0.499, "dopants": {"In": {"effective_coordination_number": 4.39, "oxygen_bond_angstrom": 2.104, "share_of_its_oxygens_on_Si": 0.45, "share_of_its_oxygens_on_Hf": 0.55}, "Lu": {"effective_coordination_number": 6.04, "oxygen_bond_angstrom": 2.245, "share_of_its_oxygens_on_Si": 0.15, "share_of_its_oxygens_on_Hf": 0.85}}, "Si_O_Si_bridges": 42, "oxygens_on_one_Si": 11, "O_O_bonds": 0}, "structure_from_the_learned_potentials": {"cell_angstrom": [10.5, 10.5, 29.0], "elements": "Si O O O O O O O O O Si Si O Si O O O O O Si O O Si Si Si O O Si O O O O O Si Si Si Si O O O Si O Si O O Si O Si O O O O O O O Si Si O O Si O Si Si O O Si O O O O O Si Hf Hf O Hf Hf O O O Hf O Hf O O O O O O O O O O O Hf Hf O O O O O O O O O O O Hf O O O Hf O Hf Hf O Hf O O Hf O Hf Hf O O Hf O O Hf O O Hf Hf O Hf O O O Hf O Hf O O Hf O O O O O O In In In O Lu Lu O O In In In O O O", "tags": "01001000000011111010000110011010001111010101011010101011001001100001111011121212221222222221112211222112122112121211121212221112211121211112122111111111111111111111", "positions_angstrom": [[1.001, 0.464, 6.269], [0.439, 0.417, 10.492], [0.733, 9.462, 5.642], [10.414, 1.648, 5.927], [2.733, 8.662, 11.805], [9.079, 9.995, 8.606], [3.467, 5.588, 7.481], [7.79, 6.24, 5.281], [2.524, 7.428, 5.656], [0.857, 7.606, 7.594], [3.625, 1.691, 6.732], [9.263, 5.832, 5.863], [7.587, 3.658, 12.171], [4.171, 9.323, 11.58], [6.782, 1.122, 12.102], [0.278, 3.754, 16.213], [7.039, 6.373, 11.718], [1.061, 4.887, 7.83], [4.283, 0.186, 12.443], [0.24, 6.236, 8.223], [2.949, 3.075, 7.219], [9.174, 3.035, 7.96], [0.988, 7.881, 5.991], [7.92, 5.06, 11.402], [2.652, 4.235, 11.323], [4.939, 6.402, 5.332], [7.831, 2.153, 5.903], [1.436, 2.822, 15.485], [0.028, 6.482, 9.768], [4.55, 7.909, 7.413], [4.927, 1.719, 10.407], [6.599, 3.22, 7.96], [0.977, 0.293, 7.874], [2.572, 4.368, 8.093], [8.006, 2.114, 11.724], [10.47, 0.111, 9.078], [0.177, 6.206, 11.349], [7.454, 8.864, 10.424], [10.41, 6.859, 5.271], [5.368, 8.32, 12.031], [3.802, 6.824, 6.448], [8.139, 2.216, 10.088], [9.294, 2.764, 6.337], [7.882, 4.76, 9.782], [5.089, 1.95, 6.065], [6.432, 7.679, 10.992], [2.892, 4.261, 9.676], [7.906, 3.385, 8.938], [2.528, 3.776, 14.816], [3.947, 0.714, 7.966], [3.57, 9.416, 16.152], [9.305, 6.053, 7.488], [2.345, 2.693, 11.679], [6.349, 5.993, 7.443], [1.325, 5.145, 11.618], [5.179, 1.493, 12.05], [7.565, 9.588, 8.936], [6.233, 4.165, 5.506], [0.353, 7.65, 12.018], [6.339, 5.727, 5.836], [6.504, 0.295, 8.711], [4.946, 0.541, 9.254], [1.469, 8.494, 12.83], [2.498, 0.951, 5.821], [7.126, 8.416, 7.918], [6.422, 2.822, 6.373], [9.533, 4.225, 5.611], [9.378, 5.463, 11.91], [5.636, 7.117, 9.701], [3.736, 5.008, 12.248], [4.417, 9.7, 10.01], [5.906, 7.376, 8.148], [3.578, 5.771, 18.348], [8.692, 2.995, 19.489], [8.683, 9.5, 18.022], [8.759, 7.093, 23.3], [8.525, 8.2, 16.172], [1.756, 8.347, 21.716], [10.472, 9.582, 19.968], [1.759, 0.372, 21.911], [3.508, 9.759, 22.2], [5.258, 8.347, 21.718], [3.527, 0.564, 17.417], [0.011, 5.943, 23.724], [3.508, 3.136, 23.671], [8.758, 5.62, 21.914], [0.008, 8.383, 23.673], [5.257, 3.096, 21.715], [7.004, 3.135, 23.67], [7.008, 8.385, 23.676], [3.51, 0.696, 23.724], [1.941, 7.581, 14.109], [3.5, 4.373, 20.067], [7.121, 4.235, 20.027], [3.508, 4.508, 22.2], [0.008, 9.758, 22.202], [3.513, 7.09, 19.857], [5.176, 4.52, 17.974], [0.009, 3.134, 23.669], [7.007, 0.696, 23.729], [1.759, 3.098, 21.715], [8.823, 8.819, 14.395], [7.039, 4.011, 15.932], [3.509, 5.945, 23.727], [5.36, 7.122, 18.124], [8.757, 8.347, 21.718], [5.26, 0.371, 21.91], [10.406, 0.207, 18.144], [8.156, 6.778, 18.513], [5.257, 5.622, 21.911], [0.918, 9.972, 13.243], [7.008, 9.758, 22.204], [10.491, 9.947, 16.21], [1.76, 7.092, 23.298], [1.795, 3.13, 19.578], [0.095, 7.058, 19.602], [6.953, 0.529, 17.465], [8.757, 0.371, 21.915], [6.768, 9.395, 16.272], [5.259, 1.843, 23.298], [10.166, 6.998, 16.61], [8.758, 1.843, 23.3], [5.258, 7.093, 23.3], [7.007, 5.946, 23.724], [3.445, 9.576, 20.142], [5.123, 8.545, 19.608], [7.014, 9.13, 20.127], [0.009, 0.695, 23.725], [1.759, 1.844, 23.298], [3.339, 1.894, 19.026], [7.853, 1.399, 15.27], [1.842, 8.32, 19.578], [7.007, 4.508, 22.2], [3.887, 6.392, 15.888], [0.009, 4.508, 22.199], [5.236, 10.124, 18.327], [8.885, 1.602, 17.67], [6.991, 1.726, 19.212], [8.807, 8.231, 19.643], [1.761, 5.622, 21.908], [0.036, 5.686, 18.128], [3.504, 8.386, 23.67], [8.757, 3.097, 21.716], [6.922, 5.462, 17.51], [0.526, 1.933, 14.401], [5.302, 1.527, 16.66], [4.968, 2.577, 13.213], [8.788, 4.377, 17.908], [2.002, 7.145, 17.842], [2.133, 1.74, 16.512], [9.55, 0.224, 14.383], [5.18, 8.037, 16.146], [5.988, 2.515, 14.946], [9.302, 1.513, 12.469], [5.264, 2.997, 19.53], [1.61, 8.416, 16.144], [10.433, 4.298, 20.006], [1.81, 9.835, 18.101], [0.954, 1.433, 12.339], [8.895, 3.075, 16.081], [3.122, 5.609, 14.132], [7.06, 6.778, 15.998], [0.246, 1.836, 19.328], [1.815, 4.617, 18.168]]}, "structure_after_r2SCAN": {"cell_angstrom": [10.5, 10.5, 29.0], "elements": "Si O O O O O O O O O Si Si O Si O O O O O Si O O Si Si Si O O Si O O O O O Si Si Si Si O O O Si O Si O O Si O Si O O O O O O O Si Si O O Si O Si Si O O Si O O O O O Si Hf Hf O Hf Hf O O O Hf O Hf O O O O O O O O O O O Hf Hf O O O O O O O O O O O Hf O O O Hf O Hf Hf O Hf O O Hf O Hf Hf O O Hf O O Hf O O Hf Hf O Hf O O O Hf O Hf O O Hf O O O O O O In In In O Lu Lu O O In In In O O O", "tags": "01001000000011111010000110011010001111010101011010101011001001100001111011121212221222222221112211222112122112121211121212221112211121211112122111111111111111111111", "positions_angstrom": [[1.001, 0.464, 6.269], [0.478, 0.332, 10.501], [0.733, 9.462, 5.642], [10.414, 1.648, 5.927], [2.71, 8.572, 11.546], [9.079, 9.995, 8.606], [3.467, 5.588, 7.481], [7.79, 6.24, 5.281], [2.524, 7.428, 5.656], [0.857, 7.606, 7.594], [3.625, 1.691, 6.732], [9.263, 5.832, 5.863], [7.503, 3.681, 12.139], [4.149, 9.266, 11.472], [6.699, 1.131, 12.06], [0.074, 4.26, 15.61], [7.099, 6.406, 11.718], [1.061, 4.887, 7.83], [4.2, 0.133, 12.335], [0.24, 6.236, 8.223], [2.949, 3.075, 7.219], [9.174, 3.035, 7.96], [0.988, 7.881, 5.991], [7.928, 5.068, 11.39], [2.653, 4.272, 11.301], [4.939, 6.402, 5.332], [7.831, 2.153, 5.903], [1.227, 3.113, 15.332], [-0.015, 6.447, 9.758], [4.55, 7.909, 7.413], [4.864, 1.695, 10.336], [6.599, 3.22, 7.96], [0.977, 0.293, 7.874], [2.572, 4.368, 8.093], [7.897, 2.142, 11.671], [10.492, 0.053, 9.088], [0.156, 6.225, 11.342], [7.454, 8.878, 10.423], [10.41, 6.859, 5.271], [5.342, 8.3, 12.009], [3.802, 6.824, 6.448], [8.056, 2.207, 10.052], [9.294, 2.764, 6.337], [7.907, 4.766, 9.773], [5.089, 1.95, 6.065], [6.45, 7.689, 10.996], [2.901, 4.302, 9.661], [7.906, 3.385, 8.938], [2.595, 3.834, 14.84], [3.947, 0.714, 7.966], [3.416, 9.768, 15.806], [9.305, 6.053, 7.488], [2.215, 2.752, 11.569], [6.349, 5.993, 7.443], [1.405, 5.299, 11.646], [5.089, 1.456, 11.966], [7.565, 9.588, 8.936], [6.233, 4.165, 5.506], [0.253, 7.722, 11.911], [6.339, 5.727, 5.836], [6.504, 0.295, 8.711], [4.95, 0.514, 9.219], [1.487, 8.489, 12.625], [2.498, 0.951, 5.821], [7.126, 8.416, 7.918], [6.422, 2.822, 6.373], [9.533, 4.225, 5.611], [9.408, 5.391, 11.909], [5.672, 7.1, 9.702], [3.778, 4.996, 12.207], [4.472, 9.637, 9.925], [5.906, 7.376, 8.148], [3.416, 6.178, 17.768], [8.581, 3.504, 18.951], [8.524, 10.092, 17.506], [8.599, 7.588, 22.726], [8.29, 8.542, 15.758], [1.595, 8.842, 21.141], [10.32, 10.073, 19.43], [1.598, 0.867, 21.336], [3.348, 10.254, 21.625], [5.098, 8.842, 21.143], [3.394, 0.799, 17.3], [-0.149, 6.438, 23.149], [3.348, 3.631, 23.096], [8.598, 6.115, 21.34], [-0.152, 8.878, 23.098], [5.096, 3.591, 21.14], [6.844, 3.63, 23.096], [6.847, 8.88, 23.101], [3.349, 1.191, 23.15], [1.95, 7.568, 13.884], [3.307, 4.819, 19.495], [6.963, 4.775, 19.416], [3.348, 5.003, 21.625], [-0.152, 10.252, 21.628], [3.333, 7.536, 19.288], [5.004, 4.892, 17.458], [-0.152, 3.629, 23.094], [6.847, 1.19, 23.154], [1.598, 3.592, 21.14], [8.569, 9.159, 13.956], [6.789, 4.489, 15.475], [3.349, 6.44, 23.152], [5.276, 7.5, 17.674], [8.597, 8.842, 21.143], [5.1, 0.866, 21.336], [10.327, 0.802, 17.646], [7.999, 7.395, 17.851], [5.097, 6.117, 21.336], [1.119, 9.943, 13.224], [6.847, 10.253, 21.63], [10.274, 10.41, 15.751], [1.599, 7.587, 22.723], [1.636, 3.542, 18.993], [-0.099, 7.539, 19.045], [6.866, 0.975, 16.988], [8.597, 0.866, 21.34], [6.576, 9.81, 15.839], [5.098, 2.338, 22.723], [10.027, 7.465, 16.045], [8.598, 2.338, 22.725], [5.097, 7.588, 22.726], [6.846, 6.441, 23.15], [3.282, 10.058, 19.479], [4.981, 8.922, 19.101], [6.859, 9.584, 19.58], [-0.152, 1.19, 23.15], [1.599, 2.339, 22.723], [3.214, 2.268, 18.718], [7.486, 1.845, 14.994], [1.65, 8.702, 19.032], [6.846, 5.003, 21.625], [3.878, 6.6, 15.637], [-0.151, 5.003, 21.624], [5.166, 10.528, 17.892], [8.824, 2.186, 17.146], [6.903, 2.19, 18.705], [8.663, 8.777, 19.082], [1.601, 6.117, 21.333], [-0.057, 6.158, 17.564], [3.344, 8.881, 23.095], [8.597, 3.592, 21.141], [6.73, 5.909, 17.092], [0.486, 2.161, 14.2], [4.989, 1.971, 16.433], [4.75, 2.605, 12.99], [8.639, 4.91, 17.353], [1.787, 7.522, 17.292], [1.49, 2.139, 16.675], [9.096, 0.604, 14.188], [5.016, 8.414, 15.67], [5.531, 3.04, 14.775], [9.253, 1.58, 12.322], [5.116, 3.403, 18.977], [1.35, 8.913, 15.622], [10.3, 4.823, 19.411], [1.588, 10.18, 17.58], [1.006, 1.369, 12.344], [8.661, 3.612, 15.553], [3.015, 5.69, 14.007], [6.852, 7.157, 15.476], [-0.014, 2.311, 19.038], [1.669, 5.003, 17.56]]}, "run_times": ["melt and quench of 2 cells with the learned potential PET-MAD, 64 runs (164 atoms): 2,206 to 5,253 s each on 4 vCPUs (AMD EPYC, Intel Xeon).", "r²SCAN relaxation, 128 runs (164 atoms): 121 to 874 s each on 16 vCPUs (AMD EPYC, Intel Xeon).", "HSE06 single point, 4 runs (164 atoms): 380 to 559 s each on 16 vCPUs (AMD EPYC)."]}